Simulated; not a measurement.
{"formula": "Pd4B", "space_group": "C2/c", "property": "relaxed structure and formation energy", "method": {"name": "r²SCAN", "program": "dft", "known_error": "On alloys and other crystals with few anions or none in our tests, it missed measured formation enthalpies by 0.05 eV per atom and volumes by 1.5% on average. Its competing phases and elements may have used one too. Put on one zero, their energies agreed within 0.13 meV per atom in nine of ten, but about one magnetic run in fifty ended in another state."}, "notes": ["A learned potential took the relaxation's first steps, and DFT finished it. No distortion of lower symmetry was looked for, except any that an order of spins or orbitals brings, so the crystal may be unstable against one.", "The hull is built from a list of measured and predicted phases of these elements, in the same method. Most of those were relaxed by a learned potential and then loosely by DFT, which in a few left the potential's cell as it was.", "In our tests the cohesive energies of 22 transition metals missed by 0.4 eV per atom on average, and a compound carries its elements' errors in proportion.", "The states at the Fermi level are averaged over about 0.1 eV.", "A label such as Pd1 counts that element's sites, in the structure's order."], "values": {"formation_energy_eV_per_atom": -0.246, "energy_above_hull_meV_per_atom": 0, "cohesive_energy_eV_per_atom": 4.76, "band_gap_eV": 0.0, "states_at_fermi_level_per_eV_per_atom": 0.28, "unenhanced_sommerfeld_coefficient_mJ_per_K2_per_mol_of_atoms": 0.66, "density_g_per_cm3": 10.66, "volume_Å3_per_atom": 13.6, "magnetic_order": "none", "dimensions_of_bonding": 3, "is_polar": false, "nearest_neighbours_Å": {"Pd–B": 2.03}, "neighbours": {"Pd1": "1 B at 2.03 Å and 12 Pd at 2.79 to 2.97 Å", "Pd2": "2 B at 2.09 and 2.12 Å (92° apart) and 12 Pd at 2.81 to 2.97 Å", "B": "6 Pd (2 at 2.03, 2 at 2.09 and 2 at 2.12 Å) [BPd₆ octahedron, angles 85 to 93°]"}, "lowest_mixture_of_other_formulas": [{"formula": "Pd5B", "space_group": "P2_1/c", "share_of_atoms": 0.6, "formation_energy_eV_per_atom": -0.226, "structure_is_from": "the Materials Project"}, {"formula": "Pd3B", "space_group": "Pnma", "share_of_atoms": 0.4, "formation_energy_eV_per_atom": -0.266, "structure_is_from": "the Materials Project"}], "energy_above_that_mixture_meV_per_atom": -4}, "structure": {"cell": {"a": 5.748, "b": 11.534, "c": 4.955, "beta": 124.11}, "sites": [["Pd", "8f", 0.2435, 0.0579, 0.2509], ["Pd", "8f", 0.2463, 0.186, 0.7422], ["B", "4e", 0, 0.6786, 0.25]], "relaxed_in": "r²SCAN", "before_relaxation": {"source": "a calculated one from the Alexandria database", "space_group": "C2/c", "cell": {"a": 5.808, "b": 11.634, "c": 5.014, "beta": 124.46}, "sites": [["Pd", "8f", 0.2442, 0.0581, 0.2512], ["Pd", "8f", 0.2463, 0.1859, 0.7417], ["B", "4e", 0, 0.6795, 0.25]]}}, "notes_on_the_results": {"notes": ["The formation energy is relative to fcc Pd (ferromagnetic in r²SCAN, unlike the real metal; the moments lower it by about 10 meV per atom) and α-rhombohedral B.", "Learned potentials relaxed some other structures of this formula and put them higher, and DFT didn't calculate them. The nearest is in space group Pmm2, and is estimated to lie about 260 meV per atom higher.", "The relaxed crystal is itself among the listed phases, one from Alexandria.", "No lower state came from starting with parallel spins.", "Its electrons could fill whole bands, but these overlap the next by at least 1.56 eV."]}, "run_times": {"relaxation_and_ground_state": ["The learned potential PET-MAD, first guess at the structure, which DFT may not use (10 atoms): 11 s on 4 vCPUs (Intel Xeon).", "r²SCAN single point, 5 runs (10 atoms): from 7 s (60 k-points, spin-polarised) to 34 s (720 k-points) on 4 vCPUs, summing to 72 s.", "r²SCAN relaxation (10 atoms, 320 k-points, 6 steps): 3 s on one H100 GPU.", "r²SCAN relaxation (10 atoms, 720 k-points, 4 steps): 61 s on 4 vCPUs (Intel Xeon 6975P-C).", "r²SCAN single point with band energies (10 atoms, 352 k-points, bands at 438 k-points): 58 s on 4 vCPUs (Intel Xeon Platinum 8488C).", "Together these used 13 vCPU-minutes and 3 s of an H100."]}}